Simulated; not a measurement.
{"formula": "Ni4GeSi3", "space_group": "Pm", "property": "band gap", "method": {"name": "HSE06, without phonons or spin–orbit coupling", "program": "dft", "known_error": "In our tests HSE06 closed several narrow gaps, of up to 0.3 eV, and an optical one of 0.75 eV. A zero can also be false where the real crystal has a lower symmetry."}, "values": {"band_gap_eV": 0.0}, "structure": {"cell": {"a": 5.172, "b": 3.357, "c": 5.644, "beta": 90.07}, "sites": [["Ni", "1a", 0, 0, 0], ["Ni", "1a", 0.4943, 0, 0.8825], ["Ni", "1b", 0.0183, 0.5, 0.3692], ["Ni", "1b", 0.5029, 0.5, 0.4931], ["Ge", "1a", 0.8227, 0, 0.6017], ["Si", "1a", 0.3247, 0, 0.2672], ["Si", "1b", 0.1895, 0.5, 0.7735], ["Si", "1b", 0.6863, 0.5, 0.1059]], "relaxed_in": "r²SCAN", "starting_structure": "a calculated one from the Open Quantum Materials Database"}, "ground_state": {"method": "r²SCAN", "program": "dft", "energy_above_hull_meV_per_atom": 23, "band_gap_eV": 0.0, "magnetic_order": "none"}, "run_times": {"this_property": ["HSE06 single point with band energies (8 atoms, 160 k-points, bands at 6 k-points): 1.8 min on 16 vCPUs (AMD EPYC)."]}}